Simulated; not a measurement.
{"material": "amorphous Ti₀.₆Si₀.₄O₂ on GaN", "family": "amorphous insulators on GaN and silicon carbide", "design": {"channel": "GaN", "host": "Ti", "guest": "Si", "share": 0.4, "nitrogen": 0}, "what": "one cell of amorphous Ti₀.₆Si₀.₄O₂", "formula": "Ti21O70Si14", "method": "Quenched from the melt with the learned potential PET-MAD, which also gave the vibrations, and relaxed with its cell in r²SCAN (our DFT code). The gap with vibrations is from one snapshot, so its difference from the gap at rest is noisy. A gap is at Γ. It passes over one filled level for every 20 anions, and up to as many empty ones that are spread over fewer than ten atoms. The optical permittivity is from r²SCAN in VASP.", "check_against_measurements": {"summary": "Barriers for holes were compared with 18 photoemission values from three groups, mostly of simple oxides on GaN. A change of insulator within one group's values was 0.63 eV off, against 1.03 eV for predicting no change, but among the metal oxides alone it was hardly better than predicting no change. Barriers for electrons failed the same check (1.6 eV off, no better than no change), and oxynitrides, the interface's own dipole and the other properties are unchecked.", "properties": {"barrier for holes": {"bar": "missed, with an error in a change of 0.63 eV, where 0.5 was allowed and predicting no change gives 1.03", "least_change_taken_as_resolved": "0.65 eV"}}, "failed": {"barrier for electrons": "an error in a change of 1.63 eV, against a bar of 0.50 and 1.60 for predicting no change"}}, "known_limit": "Against 12 measured cases on GaN and SiC, ten of this method's conduction edges were within about 0.8 eV, as often high as low. MgO's was about 3 eV too low, and that of an oxide of Al and Ti 1.5 eV too high. So a change in the barrier for electrons between insulators was no better than predicting none.", "caveats": ["By our own rule, a cell is partly crystallised if its cations' strongest Bragg peak is over half a perfect crystal's. Glassy ones have 0.15 to 0.4 of it, and some lie between.", "The hybrid's gaps of these glasses can miss those of real films by about 2 eV either way. Silica's is 9.9 eV against a measured 8.9 (Afanas'ev and Stesmans, 2000), and MgO's barriers on GaN are 2.3 eV for holes and 0.1 for electrons, against a measured 1.2 and 2.8 (Supardan and colleagues, 2019)."], "quench_ps": 13.8, "partly_crystallised": false, "density_g_cm3": 2.5, "optical_permittivity_zz": 3.046, "gap_ev": {"r2scan": 3.782, "hse06": 5.032, "dielectric_dependent_pbe0": 6.604, "dielectric_dependent_pbe0_with_vibrations": 6.548}, "cations": {"Si": {"anions_around": 4.0, "median_bond_angstrom": 1.622}, "Ti": {"anions_around": 4.524, "median_bond_angstrom": 1.824}}, "largest_force_left_ev_angstrom": 0.016, "structure_from_learned_potential": {"lattice_angstrom": [[11.837, 0.0, 0.0], [0.0, 11.837, 0.0], [0.0, 0.0, 11.837]], "sites_fractional": [["Ti", 0.7247, 0.1537, 0.5455], ["O", 0.7134, 0.4494, 0.2323], ["Ti", 0.255, 0.2549, 0.6091], ["Ti", 0.2339, 0.4932, 0.883], ["Si", 0.6174, 0.5213, 0.2964], ["O", 0.2725, 0.4023, 0.5713], ["O", 0.1224, 0.6231, 0.2149], ["Ti", 0.3358, 0.9914, 0.6399], ["Ti", 0.5586, 0.2851, 0.7133], ["O", 0.5568, 0.6846, 0.629], ["Ti", 0.0739, 0.9217, 0.6464], ["O", 0.1959, 0.0167, 0.722], ["O", 0.5027, 0.4531, 0.2672], ["O", 0.6429, 0.8676, 0.8016], ["O", 0.8605, 0.9538, 0.004], ["O", 0.6084, 0.6506, 0.2501], ["O", 0.9877, 0.0388, 0.7377], ["Si", 0.3748, 0.2459, 0.8863], ["O", 0.2983, 0.8964, 0.9627], ["O", 0.4173, 0.9612, 0.7777], ["O", 0.3499, 0.1328, 0.5825], ["Ti", 0.9167, 0.3633, 0.9596], ["O", 0.9424, 0.8478, 0.6205], ["Si", 0.8043, 0.8318, 0.0358], ["Si", 0.3713, 0.9929, 0.9019], ["O", 0.1387, 0.21, 0.5216], ["Ti", 0.8951, 0.7818, 0.4928], ["O", 0.403, 0.2893, 0.761], ["O", 0.3011, 0.4927, 0.1855], ["O", 0.8828, 0.8968, 0.3925], ["O", 0.3589, 0.6909, 0.6893], ["O", 0.3424, 0.5285, 0.4031], ["O", 0.8374, 0.4573, 0.8647], ["O", 0.6657, 0.8437, 0.038], ["Si", 0.1068, 0.1078, 0.435], ["O", 0.1189, 0.1525, 0.9578], ["O", 0.4786, 0.7683, 0.4171], ["Ti", 0.3991, 0.8046, 0.0463], ["Si", 0.2294, 0.5978, 0.1346], ["O", 0.7715, 0.1544, 0.4006], ["O", 0.2066, 0.6203, 0.554], ["O", 0.5706, 0.1351, 0.7586], ["Si", 0.2198, 0.6749, 0.6793], ["Si", 0.8878, 0.138, 0.754], ["O", 0.9715, 0.2309, 0.8102], ["Ti", 0.2884, 0.1952, 0.2485], ["O", 0.8058, 0.7348, 0.9391], ["O", 0.4795, 0.2436, 0.9737], ["Si", 0.8447, 0.4177, 0.2178], ["O", 0.6143, 0.2584, 0.5728], ["O", 0.0946, 0.9917, 0.509], ["O", 0.6646, 0.8971, 0.3007], ["O", 0.6928, 0.017, 0.6037], ["Ti", 0.1083, 0.1371, 0.8056], ["Ti", 0.5163, 0.1263, 0.0672], ["O", 0.6663, 0.1186, 0.0717], ["O", 0.8434, 0.186, 0.6351], ["O", 0.1768, 0.579, 0.7697], ["O", 0.075, 0.3725, 0.9714], ["O", 0.1941, 0.2509, 0.1392], ["Ti", 0.4838, 0.5856, 0.7536], ["O", 0.3189, 0.1197, 0.8899], ["O", 0.8488, 0.81, 0.1644], ["O", 0.3765, 0.5254, 0.8587], ["Ti", 0.7999, 0.0952, 0.9978], ["Si", 0.7227, 0.4832, 0.7948], ["O", 0.658, 0.3606, 0.8003], ["O", 0.8493, 0.0658, 0.2152], ["O", 0.512, 0.4693, 0.6749], ["O", 0.2089, 0.1025, 0.3419], ["O", 0.498, 0.9263, 0.5996], ["Ti", 0.0403, 0.5769, 0.3365], ["O", 0.191, 0.5629, 0.0081], ["Si", 0.2371, 0.5049, 0.4886], ["Si", 0.1597, 0.272, 0.01], ["O", 0.7642, 0.7051, 0.511], ["Si", 0.8726, 0.1651, 0.3087], ["O", 0.8707, 0.2886, 0.2534], ["Ti", 0.4413, 0.7871, 0.5621], ["O", 0.9155, 0.5023, 0.2979], ["O", 0.1472, 0.7896, 0.6912], ["O", 0.8827, 0.4369, 0.0884], ["Ti", 0.8101, 0.9209, 0.2648], ["O", 0.274, 0.3262, 0.9423], ["O", 0.4161, 0.1372, 0.1862], ["Ti", 0.592, 0.9862, 0.7166], ["O", 0.492, 0.7357, 0.9455], ["O", 0.4654, 0.8511, 0.1772], ["O", 0.8761, 0.2255, 0.0135], ["O", 0.4799, 0.0013, 0.9869], ["O", 0.1273, 0.4758, 0.4118], ["O", 0.7896, 0.1, 0.8409], ["O", 0.7513, 0.5177, 0.6645], ["Si", 0.3707, 0.4498, 0.2945], ["O", 0.9926, 0.1412, 0.3694], ["O", 0.3049, 0.8706, 0.5546], ["Ti", 0.5548, 0.7917, 0.2838], ["O", 0.308, 0.7066, 0.117], ["O", 0.333, 0.3203, 0.3224], ["O", 0.1829, 0.2538, 0.7446], ["Ti", 0.6474, 0.757, 0.9071], ["O", 0.636, 0.5223, 0.4323], ["O", 0.6351, 0.588, 0.8374], ["Ti", 0.6702, 0.5975, 0.5611], ["O", 0.9986, 0.6888, 0.4299]]}, "structure_after_r2scan": {"lattice_angstrom": [[12.266, 0.524, 0.207], [0.524, 11.344, 0.092], [0.207, 0.092, 12.049]], "sites_fractional": [["Ti", 0.7324, 0.1655, 0.5577], ["O", 0.7159, 0.4359, 0.2617], ["Ti", 0.2248, 0.2618, 0.5949], ["Ti", 0.2813, 0.49, 0.8661], ["Si", 0.6113, 0.5167, 0.3086], ["O", 0.2654, 0.4049, 0.5532], ["O", 0.1253, 0.5994, 0.1918], ["Ti", 0.3338, 0.0032, 0.6514], ["Ti", 0.5501, 0.303, 0.7223], ["O", 0.5722, 0.697, 0.6277], ["Ti", 0.0745, 0.921, 0.6463], ["O", 0.1929, 0.0243, 0.7187], ["O", 0.5058, 0.4477, 0.2792], ["O", 0.642, 0.8696, 0.8056], ["O", 0.8532, 0.9404, 0.0111], ["O", 0.6037, 0.6472, 0.2491], ["O", 0.9904, 0.041, 0.7394], ["Si", 0.3712, 0.2496, 0.8996], ["O", 0.3062, 0.9064, 0.97], ["O", 0.4169, 0.9412, 0.7761], ["O", 0.3402, 0.1514, 0.591], ["Ti", 0.9059, 0.3573, 0.9713], ["O", 0.9592, 0.8405, 0.6113], ["Si", 0.7966, 0.8192, 0.046], ["Si", 0.382, 0.9892, 0.8986], ["O", 0.1201, 0.2128, 0.509], ["Ti", 0.9004, 0.7804, 0.4909], ["O", 0.3976, 0.3354, 0.7968], ["O", 0.3212, 0.4778, 0.1653], ["O", 0.8444, 0.9009, 0.4065], ["O", 0.3716, 0.6938, 0.6687], ["O", 0.3262, 0.5318, 0.379], ["O", 0.8287, 0.4472, 0.8653], ["O", 0.6624, 0.8457, 0.0464], ["Si", 0.1078, 0.1, 0.4291], ["O", 0.13, 0.1484, 0.9496], ["O", 0.4856, 0.7802, 0.4133], ["Ti", 0.3937, 0.7972, 0.0518], ["Si", 0.236, 0.5816, 0.1146], ["O", 0.7856, 0.1703, 0.4155], ["O", 0.2125, 0.6356, 0.542], ["O", 0.5461, 0.1403, 0.7616], ["Si", 0.2391, 0.675, 0.6662], ["Si", 0.887, 0.1444, 0.762], ["O", 0.9626, 0.2354, 0.8209], ["Ti", 0.2922, 0.1812, 0.2472], ["O", 0.8002, 0.7199, 0.9503], ["O", 0.4617, 0.24, 0.9935], ["Si", 0.8424, 0.4169, 0.2225], ["O", 0.6158, 0.2717, 0.587], ["O", 0.1033, 0.9844, 0.5106], ["O", 0.6474, 0.9099, 0.2873], ["O", 0.7001, 0.0239, 0.6142], ["Ti", 0.1046, 0.1463, 0.8025], ["Ti", 0.5156, 0.1105, 0.0715], ["O", 0.6609, 0.1156, 0.0724], ["O", 0.8419, 0.1977, 0.6463], ["O", 0.2154, 0.5659, 0.7511], ["O", 0.0521, 0.3628, 0.0038], ["O", 0.1986, 0.2324, 0.1379], ["Ti", 0.4949, 0.6041, 0.7505], ["O", 0.3307, 0.1231, 0.8718], ["O", 0.8361, 0.7957, 0.1736], ["O", 0.4011, 0.5629, 0.8668], ["Ti", 0.7924, 0.0913, 0.9976], ["Si", 0.7207, 0.4738, 0.7952], ["O", 0.6529, 0.3545, 0.808], ["O", 0.8394, 0.0616, 0.2286], ["O", 0.5129, 0.4752, 0.6793], ["O", 0.2143, 0.0929, 0.3439], ["O", 0.5059, 0.9418, 0.5948], ["Ti", 0.0362, 0.578, 0.3127], ["O", 0.209, 0.5502, 0.9884], ["Si", 0.23, 0.5152, 0.4718], ["Si", 0.1541, 0.2666, 0.0162], ["O", 0.7879, 0.6875, 0.5157], ["Si", 0.8775, 0.1584, 0.3153], ["O", 0.8882, 0.2834, 0.2537], ["Ti", 0.455, 0.8017, 0.557], ["O", 0.9152, 0.5062, 0.2853], ["O", 0.1617, 0.7925, 0.6971], ["O", 0.8512, 0.4398, 0.0904], ["Ti", 0.7931, 0.917, 0.2698], ["O", 0.2589, 0.3258, 0.9485], ["O", 0.4176, 0.1079, 0.1903], ["Ti", 0.5898, 0.9905, 0.7123], ["O", 0.5017, 0.7399, 0.957], ["O", 0.45, 0.8498, 0.1775], ["O", 0.8693, 0.214, 0.0223], ["O", 0.4877, 0.999, 0.9743], ["O", 0.1199, 0.4896, 0.4091], ["O", 0.7907, 0.1032, 0.8442], ["O", 0.7471, 0.4978, 0.6633], ["Si", 0.3752, 0.4414, 0.2833], ["O", 0.997, 0.1152, 0.3613], ["O", 0.318, 0.8886, 0.5572], ["Ti", 0.55, 0.7991, 0.2758], ["O", 0.2991, 0.6999, 0.1089], ["O", 0.3395, 0.3092, 0.3125], ["O", 0.167, 0.268, 0.7369], ["Ti", 0.6488, 0.7582, 0.9158], ["O", 0.6251, 0.5313, 0.4413], ["O", 0.6374, 0.5922, 0.8325], ["Ti", 0.6823, 0.5967, 0.5602], ["O", 0.9992, 0.708, 0.3944]]}, "run_times": ["r²SCAN and HSE06 on the channel's crystal in our DFT code (4 atoms): 11 s on 16 vCPUs (Intel Xeon).", "melt, quench and vibrations of the glass with PET-MAD, 6 runs (105 atoms): 3,016 to 3,149 s each on 4 vCPUs (AMD EPYC).", "r²SCAN relaxation of the glass in our DFT code, 6 runs (105 atoms): 225 to 812 s each on 16 vCPUs (AMD EPYC, Intel Xeon).", "levels of the glass in our DFT code, once with HSE06 and twice with dielectric-dependent PBE0, 6 runs (105 atoms): 251 to 456 s each on 16 vCPUs (AMD EPYC, Intel Xeon).", "melt and quench of the insulator on the channel with PET-MAD, 10 runs (291 atoms): 1,363 to 3,841 s each on 16 vCPUs (AMD EPYC).", "r²SCAN relaxation of the stack in our DFT code, 10 runs (381 atoms): 324 to 1,009 s each on 16 vCPUs (AMD EPYC, Intel Xeon)."]}